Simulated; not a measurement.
{"property": "how strain changes a hop's barrier", "host": "orthorhombic Si2N2O", "formula": "Si2N2O", "defect": "an interstitial B", "symbol": "B_i", "method": "Plane-wave PAW DFT, in a supercell of 160 sites with one k-point away from Γ, Gaussian smearing of 0.01 eV and no symmetry, at 0 K and without vibrations, dispersion or spin–orbit coupling. The starts are the lowest form and the highest saddle of the lowest path for long-range travel that a search with elastic bands had found in r²SCAN, without strain and with an older build. r²SCAN relaxed the atoms to 0.005 eV/Å without strain, and to 0.01 at each strain of the series. The saddle, to twice those forces, came from a minimum-mode search that tested its curvature and order once but not its ends, and was mostly followed by relaxations across that mode and our own Newton steps along it. HSE06 and PBEsol each moved the atoms again, without strain. Each method has its own lattice and elastic constants, and its cutoff's middle is 570 eV in r²SCAN, 510 eV in HSE06 and 510 eV in PBEsol. Each relaxed cell was searched for lower electronic states. A strained one starts from the unstrained structure and magnetic order, so another form may come lower under strain. Dipoles come from the stress less the perfect supercell's, averaged over the defect's own symmetry. Charged formation energies have Kumagai and Oba's correction, with r²SCAN's static permittivity and its slope in the strain. Their dipoles take the band edge's own slope, in place of the program's estimated offset. A barrier is a plain difference of energies.", "known_error": "This kind missed its check against measurements. The main methods missed five measured migration volumes, all small, by 93% of their mean size on average. Only one was in a host with a gap, germanium, where r²SCAN has the right sign but over twice the size. No saddle's anisotropy was checked. A migration volume can depend on the supercell's size, mostly in oxides and Ge. In r²SCAN a larger supercell changed 13 of 77 migration volumes by over 10% and 0.5 Å³, with a median of 19% among those. Ten of them were among the 32 in oxides, and two among the five in Ge.", "definitions": "Strain and stress are positive in tension. The conventional cell's a lies along x and its b in the plane of x and y, and tensors are listed as xx, yy, zz, yz, xz and xy. The elastic dipole is minus the formation energy's slope in the strain, with the atoms' chemical potentials fixed. The relaxation volume is that energy's slope in the pressure, where 1 Å³ is 6.24 meV/GPa. It's the crystal's change of volume at a fixed number of sites. An atom's listed neighbours are only its nearest, and may leave out bonds that are over about a tenth longer. A charged defect's values depend on where its electrons go, and have the Fermi level tied to the valence band's top unless they name the conduction band. Where a strain splits either edge, dipoles and slopes take its mean. The barrier is the saddle's energy over the lowest form's, which needn't lie beside it, and leaves out the defect's formation. The migration dipole is the saddle's less the mean over the lowest form's orientations, and a positive migration volume means that pressure raises the barrier. Under biaxial strain the crystal is a film on the named plane with a free face, and under uniaxial stress a bar along the named direction with free sides, both by linear elasticity.", "notes": ["Another saddle on the path lay within 0.15 eV of this one, and could become the highest under strain.", "Another form lay within 0.15 eV of the lowest, and could fall below it under strain.", "This charge needn't be the stable one at a given Fermi level.", "Without strain, one such path runs only along one line, or any equivalent one, and the search found none as low that spreads further.", "At a biaxial strain of +2% in r²SCAN, the saddle may have changed its form, as an atom moved 0.35 Å."], "host_crystal": {"space_group": "Cmc2_1", "a_b_c_Å": {"r²SCAN": [8.885, 5.501, 4.856], "HSE06": [8.887, 5.506, 4.857], "PBEsol": [8.92, 5.517, 4.864]}, "volume_per_atom_Å3": {"r²SCAN": 11.87, "HSE06": 11.88, "PBEsol": 11.97}, "bulk_modulus_GPa": {"r²SCAN": 134, "HSE06": 143, "PBEsol": 123}, "elastic_constants_in_r²SCAN_GPa": {"C11": 322, "C12": 78, "C13": 51, "C22": 245, "C23": 31, "C33": 338, "C44": 144, "C55": 64, "C66": 79}, "band_gap_eV": {"r²SCAN": 5.63, "HSE06": 6.59, "PBEsol": 4.95}, "gap_under_pressure_meV_per_GPa": {"r²SCAN": 66.4, "HSE06": 57.8, "PBEsol": 64.8}}, "lowest_form": {"charge": 3, "net_spin_μB": 0, "structure_in_r²SCAN": {"point_group_within_0.1_Å": "m", "in_words": "One B lies between the sites, with 2 O at 1.47 to 1.50 Å and 2 N at 1.70 Å. The host's other largest moves are O by 0.42 Å and O by 0.39 Å.", "nearest_atoms_Å": ["B 0.00 0.00 0.00", "O 0.00 0.35 -1.43", "O 0.00 -1.41 0.51", "N 1.68 0.16 0.18", "N -1.68 0.16 0.18"]}, "Bader_charges_and_volumes_in_r²SCAN": "B +2.26 e and 2.5 Å³; the perfect host's N -2.41 e and 17.5 Å³; the perfect host's O -1.70 e and 17.9 Å³; the perfect host's Si +3.26 e and 3.0 Å³", "elastic_dipole_eV": {"r²SCAN": [-20.0, 0.3, -2.4, -0.1, 0.0, 0.0], "HSE06": [-19.7, 1.9, -1.9, 0.0, 0.0, 0.0], "PBEsol": [-20.2, -0.6, -3.3, -0.1, 0.0, 0.0]}, "relaxation_volume_Å3": {"r²SCAN": -7.1, "HSE06": -5.5, "PBEsol": -8.7}, "relaxation_volume_with_the_Fermi_level_at_the_conduction_band_Å3": {"r²SCAN": 24.9, "HSE06": 22.3, "PBEsol": 22.5}}, "saddle": {"charge": 3, "net_spin_μB": 0, "structure_in_r²SCAN": {"point_group_within_0.1_Å": "1", "in_words": "One B lies between the sites, with 2 O at 1.32 to 1.46 Å and 1 N at 1.57 Å. One Si lies between the sites, with 3 N at 1.66 to 1.80 Å. A site of Si, which in the perfect crystal has 4 neighbours at a mean 1.70 Å, is empty, with 1 N at 1.65 Å, 1 O at 1.68 Å and 2 N at 1.87 to 1.90 Å from its middle. The host's other largest moves are O by 0.71 Å, O by 0.49 Å, N by 0.48 Å and N by 0.41 Å.", "nearest_atoms_Å": ["Si -1.25 -0.12 -0.07", "B 1.14 0.58 0.19", "O 1.78 -0.47 -0.31", "O 1.48 1.18 1.48", "N -0.07 1.09 -0.67", "N -1.21 -1.58 -0.87", "N -0.72 -0.19 1.53", "O -2.52 1.54 -0.29"]}, "Bader_charges_and_volumes_in_r²SCAN": "B +2.37 e and 1.7 Å³; Si +3.10 e and 4.4 Å³", "elastic_dipole_eV": {"r²SCAN": [-9.4, -3.7, -11.8, 2.6, -2.4, 8.7], "HSE06": [-8.2, -2.4, -11.4, 2.6, -2.3, 9.0], "PBEsol": [-11.3, -4.4, -12.4, 2.5, -2.0, 7.6]}, "relaxation_volume_Å3": {"r²SCAN": -9.3, "HSE06": -7.7, "PBEsol": -11.4}, "relaxation_volume_with_the_Fermi_level_at_the_conduction_band_Å3": {"r²SCAN": 22.6, "HSE06": 20.1, "PBEsol": 19.7}}, "hop": {"largest_moves_between_its_ends": "Si by (-1.3, 0.5, 0.0) Å and B by (-0.4, -0.8, 0.2) Å", "barrier_eV": {"r²SCAN": 1.57, "HSE06": 1.67, "PBEsol": 1.48}, "migration_dipole_eV": {"r²SCAN": [10.7, -3.9, -9.3, 2.6, -2.4, 8.7], "HSE06": [11.6, -4.2, -9.3, 2.6, -2.3, 9.0], "PBEsol": [9.0, -3.7, -9.1, 2.5, -2.0, 7.6]}, "migration_volume_Å3": {"r²SCAN": -2.2, "HSE06": -2.1, "PBEsol": -2.7}, "slopes_of_the_barrier": {"meV_per_%_of_biaxial_strain": {"(0 0 1)": {"r²SCAN": -90, "HSE06": -101, "PBEsol": -76}}, "meV_per_%_of_strain_under_uniaxial_stress": {"[1 0 0]": {"r²SCAN": -130, "HSE06": -142, "PBEsol": -112}}}, "classical_rates_with_an_assumed_prefactor_of_1e13_per_s": {"at_400_°C": {"log10_of_hops_per_s": {"r²SCAN": 1.2, "HSE06": 0.5, "PBEsol": 1.9}, "factor_at_1_GPa_of_pressure": {"r²SCAN": 1.3, "HSE06": 1.2, "PBEsol": 1.3}, "range_of_the_methods_in_decades": 1.4}}}, "agreement_of_the_methods": "Each of the defect's volumes and slopes has 3 methods. Of the 7 that aren't close to zero, they agree on every sign, and their range is a median 22% of the largest size.", "series_in_r²SCAN": {"hydrostatic_pressure": {"volume_change_%": [-1.5, 0.0, 1.5], "pressure_GPa": [1.95, 0.0, -2.08], "lowest_form": {"mean_distance_from_B_to_its_2_nearest_O_Å": [1.489, 1.483, 1.478]}, "saddle": {"mean_distance_from_B_to_its_2_nearest_O_Å": [1.394, 1.391, 1.384]}, "barrier_eV": [1.545, 1.57, 1.591]}, "biaxial_strain_on_(0 0 1)": {"strain_%": [-2.0, -1.0, 0.0, 1.0, 2.0], "stress_GPa": [-6.44, -3.37, 0.0, 3.68, 7.53], "volume_change_per_unit_strain": 1.76, "lowest_form": {"mean_distance_from_B_to_its_2_nearest_O_Å": [1.497, 1.49, 1.483, 1.476, 1.469]}, "saddle": {"mean_distance_from_B_to_its_2_nearest_O_Å": [1.398, 1.395, 1.391, 1.376, 1.363]}, "barrier_eV": [1.783, 1.662, 1.57, 1.457, 1.25]}, "uniaxial_stress_along_[1 0 0]": {"strain_%": [-1.0, 0.0, 1.0], "stress_GPa": [-2.91, 0.0, 2.94], "volume_change_per_unit_strain": 0.57, "lowest_form": {"mean_distance_from_B_to_its_2_nearest_O_Å": [1.485, 1.483, 1.48]}, "saddle": {"mean_distance_from_B_to_its_2_nearest_O_Å": [1.396, 1.391, 1.382]}, "barrier_eV": [1.694, 1.57, 1.43]}}, "run_times": ["r²SCAN relaxation and search for lower states of the perfect supercell, in the DFT code (160 atoms): 101 s on 8 vCPUs (AMD EPYC).", "r²SCAN relaxation and search for lower states, in the DFT code (161 atoms): 204 s on 8 vCPUs (Intel Xeon).", "r²SCAN relaxations and searches for lower states under strain of the perfect supercell, in the DFT code, 3 runs (160 atoms): 156 to 574 s each on 8 vCPUs (AMD EPYC).", "r²SCAN relaxations and searches for lower states under strain, in the DFT code (161 atoms): 1,116 s on 8 vCPUs (Intel Xeon).", "r²SCAN saddle search and search for lower states, in the DFT code (161 atoms): 614 s on 8 vCPUs (Intel Xeon).", "r²SCAN saddle searches and searches for lower states under strain, in the DFT code (161 atoms): 2,966 s on 8 vCPUs (Intel Xeon).", "HSE06 relaxation and search for lower states of the perfect supercell, in the DFT code (160 atoms): 24 s on one H200.", "HSE06 relaxation and search for lower states, in the DFT code (161 atoms): 23 s on one H100.", "HSE06 saddle search and search for lower states, in the DFT code (161 atoms): 25 s on one H100.", "PBEsol relaxation and search for lower states of the perfect supercell, in the DFT code (160 atoms): 53 s on 8 vCPUs (AMD EPYC).", "PBEsol relaxation and search for lower states, in the DFT code (161 atoms): 87 s on 8 vCPUs (Intel Xeon).", "PBEsol saddle search and search for lower states, in the DFT code (161 atoms): 223 s on 8 vCPUs (Intel Xeon)."]}